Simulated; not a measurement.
{"formula": "Rb2NaTiF6", "space_group": "Immm", "property": "electric field gradients and quadrupole couplings", "method": {"name": "r²SCAN+U (U = 1.4 eV on Ti)", "program": "dft", "known_error": "In our tests on 74 crystals, none a known magnet or with a U, 83 quadrupole couplings lay typically 10% from the measured ones, but small ones can be far off, and in four salts with nearly degenerate d orbitals Fe's Mössbauer splittings were mostly 1.6 to 3 times too large."}, "notes": ["The gradients are for atoms at rest. Vzz is the tensor's principal value of largest size. A coupling is the size of eQVzz/h, for the isotope's tabulated quadrupole moment Q (Stone, IAEA, INDC(NDS)-0833, 2021). A site's number counts its element's sites in the structure's order.", "The gradients are those of the magnetic state, whose order, uneven filling of the orbitals or slight distortion can give a site a gradient or an asymmetry that the structure's symmetry forbids. Where it makes a site's atoms differ, the largest is given. An NQR line leaves out the hyperfine field of that order, which would split it.", "The remaining notes are on the crystal's structure and ground state.", "In our tests on five chlorides and bromides, the gap in r²SCAN with a U was up to 1.5 eV too narrow. We have tested no fluoride, whose gap may be several eV too narrow.", "r²SCAN+U can choose the wrong magnetic order, or give one to a crystal that really has none.", "A U can give moments to a compound with one d electron that really has none, as it does the metal SrVO₃, and VO₂, whose ions really pair.", "With a U, an order of the d orbitals can distort a crystal far more than it really does."], "caution": "The crystal's structure or ground state is in some doubt; see the notes after the results.", "values": {"sites": {"Rb": {"Vzz_1e21_V_per_m2": -0.66, "asymmetry": 0.33, "isotope": "87Rb", "quadrupole_coupling_size_MHz": 2.12, "highest_NQR_line_MHz": 1.08}, "Na": {"Vzz_1e21_V_per_m2": -0.103, "asymmetry": 0.23, "Vzz_axis": "along c (towards a neighbouring F)", "isotope": "23Na", "quadrupole_coupling_size_MHz": 0.258, "highest_NQR_line_MHz": 0.13}, "Ti": {"Vzz_1e21_V_per_m2": 8.97, "asymmetry": 0.17, "isotope": "49Ti", "quadrupole_coupling_size_MHz": 53.6, "highest_NQR_line_MHz": 11.4}, "F1": {"Vzz_1e21_V_per_m2": 4.3, "asymmetry": 0.58}, "F2": {"Vzz_1e21_V_per_m2": 3.93, "asymmetry": 0.32}}}, "structure": {"cell": {"a": 5.943, "b": 6.047, "c": 8.558}, "sites": [["Rb", "4i", 0, 0, 0.2512], ["Na", "2b", 0, 0.5, 0.5], ["Ti", "2d", 0.5, 0, 0.5], ["F", "4j", 0.5, 0, 0.2653], ["F", "8n", 0.2294, 0.2649, 0]], "relaxed_in": "r²SCAN+U (U = 1.4 eV on Ti)", "starting_structure": "a calculated one from the Materials Project"}, "ground_state": {"method": "r²SCAN+U", "program": "dft", "energy_above_hull_meV_per_atom": 0, "magnetic_order": "ferromagnetic", "kind_of_order_is_decided_in_this_method": false}, "notes_on_the_results": {"notes": ["The remaining notes are on the crystal's structure and ground state.", "The crystal's relaxation began in space group Fm-3m with 10 atoms in the primitive cell, and didn't keep that symmetry.", "The magnetic order is undecided, since the lowest states are too close to rank with confidence.", "The gap depends on the order: in r²SCAN+U and on the same k-points, another state, with opposed spins and no net moment, has a gap that is 0.05 eV wider.", "The electrons with a U may settle in several states, and this is the lowest that a search found in this cell."]}, "run_times": {"this_property": ["r²SCAN+U single point with electric field gradients (10 atoms, 288 k-points, spin-polarised): 22 s on 4 vCPUs (AMD EPYC)."]}}